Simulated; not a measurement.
{"formula": "Sr2Ca3", "space_group": "Ibam", "property": "plasma frequency and Fermi velocity", "method": {"name": "r²SCAN", "program": "The DFT code and BoltzTraP2 26.3.1", "known_error": "In our tests on 28 metals, its plasma frequencies missed the measured ones by 13% in the median and were mostly too high, most of all in the magnets Fe and FeSn, at 1.7 and 2.6 times the measured."}, "notes": ["BoltzTraP2 interpolated the bands from 197 irreducible k-points. The sums over the Fermi surface are at 300 K, without spin–orbit coupling. The plasma frequency is Drude's, unscreened. All electrons are taken to have one mean free path λ, which isn't calculated. Correlations that make electrons heavier are left out.", "These are the figures of the magnetic order that is given, and can change much with that order."], "caution": "The crystal's structure or ground state is in some doubt; see the notes after the results.", "values": {"plasma_frequency_eV": 2.08, "rms_fermi_velocity_1e5_m_per_s": 3.47, "resistivity_times_mean_free_path_1e-16_ohm_m2": 43.2, "lowest_plasma_frequency_eV": 1.88, "highest_plasma_frequency_eV": 2.36, "resistivity_times_mean_free_path_along_best_axis_1e-16_ohm_m2": 35.3, "resistivity_times_mean_free_path_along_worst_axis_1e-16_ohm_m2": 52.7}, "structure": {"cell": {"a": 7.44, "b": 18.462, "c": 7.122}, "sites": [["Sr", "8j", 0.147, 0.1903, 0], ["Ca", "4a", 0, 0, 0.25], ["Ca", "8j", 0.1145, 0.4093, 0]], "relaxed_in": "r²SCAN", "starting_structure": "a calculated one from the Alexandria database"}, "ground_state": {"method": "r²SCAN", "program": "dft", "energy_above_hull_meV_per_atom": 70, "magnetic_order": "ferromagnetic", "kind_of_order_is_decided_in_this_method": false}, "notes_on_the_results": {"notes": ["The plasma frequency is 2.36 eV along c, 1.98 along a and 1.88 along b, with a root mean square of 2.08.", "The resistivity times λ is 35.3 × 10⁻¹⁶ Ω m² along c, 45.2 along a and 52.7 along b, with a harmonic mean of 43.2.", "The mean plasma frequency is 1.30 eV for the majority spin and 1.63 eV for the minority spin, which add in squares. In these sums the two spins have 0.42 and 0.26 states per eV and atom, with root-mean-square velocities of 2.76 and 4.40 × 10⁵ m/s. With one relaxation time, the current's spin polarisation is 22%, in favour of the minority spin.", "The remaining notes are on the crystal's structure and ground state.", "Another structure of this formula, one from Alexandria in space group Fdd2, lies 28 meV per atom below the crystal.", "DFT often gives a metal weak moments that the real one lacks, so this one's may not be real."]}, "run_times": {"this_property": ["r²SCAN single point with band energies, 5 runs (10 atoms, 200 k-points, spin-polarised): from 37 s (bands at 93 k-points) to 2.4 min (bands at 32 k-points) on 16 vCPUs, summing to 7.3 min.", "BoltzTraP2, band interpolation and Boltzmann transport, 3 runs (10 atoms): from 3 s (18 bands, 32 irreducible k-points) to 3 s (19 bands, 197 irreducible k-points) on 4 vCPUs (AMD EPYC), summing to 9 s.", "Together these used 2.0 vCPU-hours."]}}